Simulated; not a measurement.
{"formula": "Zr3Mn8Zn", "space_group": "P3m1", "property": "orbital make-up of the electronic states", "method": {"name": "r²SCAN, with Löwdin's projections of the states", "program": "our DFT code", "known_error": "In our tests on 61 crystals, our DFT code and VASP agreed within 0.05 eV on a centre and 1 point on a share nine times in ten, but another choice of orbitals often changes a share by 10 to 60% of itself, and typically moves a centre by 0.1 eV, or by 0.3 for an early metal's d and 0.7 for a metal's p."}, "notes": ["Our DFT code projects the states on free atoms' orbitals, made orthogonal by Löwdin's method, and our own script averages over energy, so counts and shares are approximate.", "A shell's centre is the mean energy of the middle 80% of its filled states, over all its element's atoms, and its marks are the means around their 10% and 90% points. Its count includes its share of the bonds, so a formally empty shell has one too.", "In our tests against measurement (in arXiv:1505.05245 and arXiv:2007.11150), r²SCAN put the d states of Zn and Cd 1.6 to 3.2 eV too high.", "Energies are from the Fermi level, and states are counted down to −12 eV, or −17 for Zr 4d and Zn 3d. A shell may have gaps between its marks, so its centre is a mean and needn't be a level. Weight in a distant band can pull a mark far out, and the centre too.", "Densities of states are of both spins, and are converged to about 5%, except beside narrow peaks and in dips. Those at the Fermi level are averaged over about 0.1 eV, so beside a steep edge they take in its tail.", "The rest of the states lies in shells that aren't named, such as most elements' outer s, or in no orbital, as between the atoms. Most metals' empty p shells aren't projected on, so their neighbours' counts and shares take in part of that weight.", "The remaining notes are on the crystal's structure and ground state.", "r²SCAN can give a metal moments that are too large, or that the real one lacks, and can choose the wrong order.", "r²SCAN's large moments on Mn made several metals' volumes over 5% too large in our tests."], "caution": "The crystal's structure or ground state is in some doubt; see the notes after the results.", "structure": {"cell": {"a": 5.182, "c": 8.238}, "sites": [["Zr", "1a", 0, 0, 0], ["Zr", "1a", 0, 0, 0.3636], ["Zr", "1b", "1/3", "2/3", 0.5196], ["Mn", "1c", "2/3", "1/3", 0.4355], ["Mn", "1c", "2/3", "1/3", 0.9368], ["Mn", "3d", 0.4954, 0.5046, 0.1879], ["Mn", "3d", 0.8376, 0.1624, 0.6896], ["Zn", "1b", "1/3", "2/3", 0.8824]], "relaxed_in": "r²SCAN", "starting_structure": "a calculated one, made by putting other elements into a structure from the Materials Project or the Crystallography Open Database and relaxing it with the learned potential PET-OMat"}, "values": {"filled_shells": {"Zr 4d": {"electrons_per_atom": 3.3, "centre_eV": -1.8, "lower_mark_eV": -4.2, "upper_mark_eV": -0.3}, "Mn 3d": {"electrons_per_atom": 5.7, "centre_eV": -2.88, "lower_mark_eV": -4.1, "upper_mark_eV": -0.9}, "Zn 3d": {"electrons_per_atom": 10.0, "centre_eV": -7.08, "lower_mark_eV": -7.1, "upper_mark_eV": -7.0}}, "states_at_the_fermi_level_per_eV_per_atom": 0.72, "mean_states_per_eV_per_atom_in_ranges_from_the_fermi_level": {"−1.5 to 0 eV": 0.91, "−0.3 to 0 eV": 0.83, "0 to 0.3 eV": 0.75, "0 to 1.5 eV": 1.03}, "shares_at_the_fermi_level_percent": {"Mn 3d": 52, "Zr 4d": 28, "the rest": 19}, "states_at_the_fermi_level_per_eV_per_atom_of_its_element": {"Zr 4d": 0.81, "Mn 3d": 0.56, "Zn 3d": 0.018}}, "ground_state": {"method": "r²SCAN", "program": "our DFT code", "energy_above_hull_meV_per_atom": 62, "magnetic_order": "antiferromagnetic"}, "notes_on_the_results": {"notes": ["Within 1.5 eV of the Fermi level the density of states, per eV and atom and averaged over about 0.1 eV, is highest (1.28) at +1.25 eV. Within 1.5 eV of the Fermi level it is lowest (0.67) at −1.30 eV.", "The remaining notes are on the crystal's structure and ground state.", "A non-collinear magnetic order, of which none was calculated, is likely to be lower.", "In its magnetic order, a distortion strains the crystal by up to 1.1% and shifts atoms by up to 0.09 Å, which is averaged out in the structure that is given."]}, "run_times": {"this_property": ["Our DFT code, r²SCAN single point with density of states (24 atoms, 140 k-points, 832-point k-mesh for the density of states, spin-polarised): 24 min on 16 vCPUs (AMD EPYC)."]}}